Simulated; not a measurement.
{"formula": "ScTi2S4", "space_group": "C2/m", "property": "orbital make-up of the electronic states", "method": {"name": "r²SCAN, with Löwdin's projections of the states", "program": "our DFT code", "known_error": "In our tests on 61 crystals, our DFT code and VASP agreed within 0.05 eV on a centre and 1 point on a share nine times in ten, but another choice of orbitals often changes a share by 10 to 60% of itself, and typically moves a centre by 0.1 eV, or by 0.3 for an early metal's d and 0.7 for a metal's p."}, "notes": ["Our DFT code projects the states on free atoms' orbitals, made orthogonal by Löwdin's method, and our own script averages over energy, so counts and shares are approximate.", "A shell's centre is the mean energy of the middle 80% of its filled states, over all its element's atoms, and its marks are the means around their 10% and 90% points. Its count includes its share of the bonds, so a formally empty shell has one too.", "Energies are from the Fermi level, and states are counted down to −17 eV. A shell may have gaps between its marks, so its centre is a mean and needn't be a level. Weight in a distant band can pull a mark far out, and the centre too.", "Densities of states are of both spins, and are converged to about 5%, except beside narrow peaks and in dips. Those at the Fermi level are averaged over about 0.1 eV, so beside a steep edge they take in its tail.", "The rest of the states lies in shells that aren't named, such as most elements' outer s, or in no orbital, as between the atoms. Most metals' empty p shells aren't projected on, so their neighbours' counts and shares take in part of that weight.", "The d shell of Sc is wide enough to take in part of the neighbours' states, so its weight in the filled states and at the Fermi level can be too high.", "The remaining notes are on the crystal's structure and ground state.", "Without a U, r²SCAN can turn an insulating sulfide or selenide with moments into a metal, as r²SCAN did GaV₄S₈ in our tests, though most such metals had no gap in HSE06 either.", "r²SCAN can give a metal moments that are too large, or that the real one lacks, and can choose the wrong order."], "caution": "The crystal's structure or ground state is in some doubt; see the notes after the results.", "structure": {"cell": {"a": 13.409, "b": 3.496, "c": 6.08, "beta": 115.44}, "sites": [["Sc", "2a", 0, 0, 0], ["Ti", "4i", 0.2561, 0, 0.2884], ["S", "4i", 0.1227, 0, 0.4594], ["S", "4i", 0.3617, 0, 0.0185]], "relaxed_in": "r²SCAN", "starting_structure": "a calculated one from the Alexandria database"}, "values": {"filled_shells": {"Sc 3d": {"electrons_per_atom": 1.7, "centre_eV": null, "lower_mark_eV": null, "upper_mark_eV": -0.4}, "Ti 3d": {"electrons_per_atom": 2.8, "centre_eV": -2.79, "lower_mark_eV": null, "upper_mark_eV": -0.2}, "S 3p": {"electrons_per_atom": 4.7, "centre_eV": -4.33, "lower_mark_eV": -6.0, "upper_mark_eV": -2.9}}, "states_at_the_fermi_level_per_eV_per_atom": 0.42, "mean_states_per_eV_per_atom_in_ranges_from_the_fermi_level": {"−1.5 to 0 eV": 0.29, "−0.3 to 0 eV": 0.46, "0 to 0.3 eV": 0.41, "0 to 1.5 eV": 0.87}, "shares_at_the_fermi_level_percent": {"Ti 3d": 76, "Sc 3d": 10, "S 3p": 9, "the rest": 4}, "states_at_the_fermi_level_per_eV_per_atom_of_its_element": {"Sc 3d": 0.3, "Ti 3d": 1.13, "S 3p": 0.069}}, "ground_state": {"method": "r²SCAN", "program": "our DFT code", "energy_above_hull_meV_per_atom": 49, "magnetic_order": "antiferromagnetic"}, "notes_on_the_results": {"notes": ["Part of Sc 3d lies far down, among the s bands, which pull its lower mark down to −10.5 eV, and can pull its centre too, which comes out at −3.97 eV, so neither is given as a value.", "Part of Ti 3d lies far down, among the s bands, which pull its lower mark down to −7.7 eV, so that isn't given as a value.", "Within 1.5 eV of the Fermi level the density of states, per eV and atom and averaged over about 0.1 eV, is highest (1.46) at the upper end of that range. Unaveraged, it is under 0.002, as in a gap or a very light band, from about −1.72 to −0.97 eV.", "The remaining notes are on the crystal's structure and ground state.", "In its magnetic order, a distortion strains the crystal by up to 0.3% and shifts atoms by up to 0.03 Å, which is averaged out in the structure that is given."]}, "run_times": {"this_property": ["Our DFT code, r²SCAN single point with density of states (14 atoms, 252 k-points, 1,320-point k-mesh for the density of states, spin-polarised): 2.0 min on 16 vCPUs (AMD EPYC)."]}}